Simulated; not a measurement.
{"formula": "CsK2BSe3", "space_group": "Pmmn", "property": "electric field gradients and quadrupole couplings", "method": {"name": "r²SCAN+rVV10", "program": "dft", "known_error": "In our tests on 74 crystals, 83 quadrupole couplings of various elements lay typically 10% from the measured ones, and within 25% four times in five, though small ones can be far off."}, "notes": ["The gradients are for atoms at rest. Vzz is the tensor's principal value of largest size. A coupling is the size of eQVzz/h, for the isotope's tabulated quadrupole moment Q (Stone, IAEA, INDC(NDS)-0833, 2021). A site's number counts its element's sites in the structure's order.", "The remaining notes are on the crystal's structure and ground state.", "The gap in r²SCAN+rVV10 is typically 20 to 30% too narrow, by our tests."], "caution": "Some of these results are doubtful; see the notes after them.", "values": {"sites": {"Cs": {"Vzz_1e21_V_per_m2": -8.55, "asymmetry": 0.08, "isotope": "133Cs", "quadrupole_coupling_size_MHz": 0.709, "highest_NQR_line_MHz": 0.152}, "K": {"Vzz_1e21_V_per_m2": 1.89, "asymmetry": 0.23, "isotope": "39K", "quadrupole_coupling_size_MHz": 2.75, "highest_NQR_line_MHz": 1.39}, "B": {"Vzz_1e21_V_per_m2": 2.23, "asymmetry": 0.07, "Vzz_axis": "along b", "isotope": "11B", "quadrupole_coupling_size_MHz": 2.19, "highest_NQR_line_MHz": 1.1}, "Se1": {"Vzz_1e21_V_per_m2": 21.1, "asymmetry": 0.88}, "Se2": {"Vzz_1e21_V_per_m2": 22.1, "asymmetry": 0.79}}}, "structure": {"origin_choice": 2, "cell": {"a": 7.699, "b": 8.194, "c": 7.698}, "sites": [["Cs", "2a", 0.25, 0.25, 0.0644], ["K", "4e", 0.25, 0.5301, 0.6114], ["B", "2b", 0.25, 0.75, 0.2035], ["Se", "2b", 0.25, 0.75, 0.9506], ["Se", "4f", 0.5292, 0.25, 0.6674]], "relaxed_in": "r²SCAN+rVV10", "starting_structure": "a calculated one, made by putting other elements into a structure from the Materials Project or the Crystallography Open Database and relaxing it with the learned potential PET-OMat"}, "ground_state": {"method": "r²SCAN+rVV10", "program": "dft", "energy_above_hull_meV_per_atom": 53, "magnetic_order": "none"}, "notes_on_the_results": {"notes": ["By Löwdin's projections, B's p orbital along the axis of Vzz holds 0.63 electrons, and the two across it 0.83 each on average. These counts move charge from anions to cations, so they compare only between sites with like neighbours, and to about 0.03 electron. In our tests an imbalance of under 0.2 electron followed the gradient poorly.", "Where the asymmetry is near 1, Vzz's sign and axis say little."]}, "run_times": {"this_property": ["r²SCAN+rVV10 single point with electric field gradients (14 atoms, 96 k-points): 10 s on 16 vCPUs (Intel Xeon).", "r²SCAN+rVV10 single point (14 atoms, 96 k-points): 13 s on 16 vCPUs (Intel Xeon).", "Together these used 6.1 vCPU-minutes."]}}